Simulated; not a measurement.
{"material": "La₄Rh₃ on diamond(110)", "family": "contacts to diamond", "design": {"semiconductor": "diamond", "face": "(110)", "contact": "La4Rh3", "termination": null}, "name": "La₄Rh₃ on diamond(110)", "semiconductor": "diamond", "semiconductor_face": "(110)", "contact": "La4Rh3", "contact_structure": "relaxed from COD 1541074", "contact_space_group": "I-43d", "spin": "none, so any magnetic order is left out", "terminating_element": null, "segregated_element": null, "method": "Periodic cells of alternating semiconductor and contact, each with two interfaces and its own orientation of the contact, which takes the strain. The learned potential PET-MAD chose each cell's endings and arrangement. Our DFT code then relaxed all but the semiconductor's middle in r²SCAN (PAW, 480 eV). A barrier joins r²SCAN's Fermi level to the bulk's HSE06 band edges through the electrostatic potential in that middle, with spin–orbit coupling in the valence edge. It and the interface energy are means of the cell's two interfaces. The interface energy is against the bulk semiconductor and the strained contact, whose strain energy is the learned potential's, at the chemical potentials given, which are in the middle of any range that is left free, and against the pure element for any added atoms. That with no reservoir has each cell at the potentials that favour it least, of those that the two crystals allow. A relaxation has settled once its forces are under 0.12 eV/Å and the next step promises under 0.03 eV, or once they are under 0.35 eV/Å and two steps have gained under 0.03 eV.", "check_against_measurements": {"summary": "This method failed its comparison with measurements on such contacts. Against published hole barriers of 38 contacts on bare or terminated diamond, it was 0.62 eV off (root mean square), and 0.31 eV too high on average. The difference between two contacts or terminations was 0.66 eV off, which ties with the 0.67 eV of predicting none. Compounds and interface energies are unchecked. That comparison came before terminated faces were made to keep their order, and a rerun of most of those cases was no better. The calculated gap is 5.30 eV, against a measured 5.47 (as quoted by Baumann and Nemanich, Journal of Applied Physics 83, 2072, 1998). So these values are this method's, and aren't known to be a real contact's.", "properties": {}}, "notes": ["with one cell, the barrier is that of the arrangement found, and another search could give a different one", "every interface is clean and at 0 K; the search lets the outer 3 to 4 Å of each crystal mix, which for a reactive metal can take up most or all of the contact, as that may be only 11 Å thick", "the search is short and can miss the lowest arrangement, and the barriers have no image lowering or band bending", "the k-mesh is shifted to leave out the zone's centre, so states at a band's very edge aren't sampled; a negative barrier means that the Fermi level lies in the band, and its size is rough", "VASP supplied the band edges' small steps from the k-mesh to the true extrema, and the spin–orbit shift"], "caution": "Some of these results are doubtful; see the notes after them.", "electron_barrier_eV": 3.91, "hole_barrier_eV": 1.39, "hse06_band_gap_eV": 5.3, "interface_energy_J_per_m2": 3.56, "interface_energy_with_no_reservoir_J_per_m2": 3.94, "values_are": "means over the cells", "cells_without_a_result": 0, "barrier_standard_error_eV": 0.14, "barrier_standard_error_is": "from the 0.14 eV by which such a contact's cells usually scatter", "chemical_potentials_against_the_elements_eV": {"C": 0.0, "La": -0.65, "Rh": -0.87}, "cells": [{"contact_face": "(110)", "contact_strains_percent": [-3.0, -3.0], "area_angstrom2": 53.8, "formula": "C168La16Rh9", "electron_barrier_eV": 3.91, "hole_barrier_eV": 1.39, "interface_energy_J_per_m2": 3.56, "k_mesh": [4, 4, 1], "largest_force_eV_per_angstrom": 0.197, "relaxation_settled": false, "thickest_mixed_layer_angstrom": 0.0, "contact_atoms": 25, "contact_atoms_over_3.6_angstrom_from_the_semiconductors": 17, "structure_from_the_learned_potential": {"lattice_angstrom": [[2.518, 7.121, 0.0], [-7.553, 0.0, 0.0], [-1.173, 2.266, 30.464]], "species": ["La", "Rh", "Rh", "Rh", "La", "La", "La", "La", "C", "C", "C", "C", "C", "C", "C", "C", "C", "C", "C", "C", "C", "C", "C", "C", "C", "C", "C", "C", "C", "C", "C", "C", "C", "C", "C", "C", "C", "C", "C", "C", "C", "C", "C", "C", "C", "C", "C", "C", "C", "C", "C", "C", "C", "C", "C", "C", "C", "C", "C", "C", "C", "C", "C", "C", "C", "C", "C", "C", "C", "C", "C", "C", "C", "C", "C", "C", "C", "C", "C", "C", "C", "C", "C", "C", "C", "C", "C", "C", "C", "C", "C", "C", "C", "C", "C", "C", "C", "C", "C", "C", "C", "C", "C", "C", "C", "C", "C", "C", "C", "C", "C", "C", "C", "C", "C", "C", "C", "C", "C", "C", "C", "C", "C", "C", "C", "C", "C", "C", "C", "C", "C", "C", "C", "C", "C", "C", "C", "C", "C", "C", "C", "C", "C", "C", "C", "C", "C", "C", "C", "C", "C", "C", "C", "C", "C", "C", "C", "C", "C", "C", "C", "C", "C", "C", "C", "C", "C", "C", "C", "C", "C", "C", "C", "C", "C", "C", "La", "La", "La", "La", "Rh", "Rh", "Rh", "La", "La", "La", "La", "Rh", "Rh", "Rh", "La", "La", "La"], "cartesian_positions_angstrom": [[-4.164, 5.045, -13.181], [-2.175, 3.438, -12.338], [-2.64, 0.337, -11.862], [0.97, 3.619, -11.886], [-2.057, 5.672, -10.183], [-4.133, 2.371, -10.168], [-0.401, 2.237, -10.066], [1.593, 5.69, -10.1], [-2.512, 3.59, -8.216], [-3.782, 4.423, -8.208], [-6.286, 0.854, -8.173], [-2.52, 0.01, -8.15], [-1.245, 4.396, -8.151], [0.009, 0.059, -8.155], [-3.772, 0.808, -8.142], [-5.036, 0.058, -8.141], [-1.272, 0.808, -8.135], [-5.049, 3.622, -8.134], [0.009, 3.621, -8.074], [1.248, 4.383, -8.067], [-3.774, 5.348, -6.951], [-2.524, 2.666, -6.954], [-6.293, 1.793, -6.94], [-2.525, 6.209, -6.931], [-1.271, 1.793, -6.931], [-3.771, 1.794, -6.935], [-5.027, 6.217, -6.939], [-0.006, 6.2, -6.92], [-1.266, 5.348, -6.932], [-5.032, 2.653, -6.936], [-0.003, 2.638, -6.914], [1.261, 5.361, -6.907], [-3.779, 4.442, -5.678], [-2.517, 3.558, -5.681], [-6.3, 0.892, -5.674], [0.0, 7.116, -5.668], [-5.044, -0.004, -5.668], [-3.774, 0.885, -5.666], [-1.265, 0.891, -5.67], [0.002, -0.005, -5.672], [-1.256, 4.453, -5.666], [-5.037, 3.548, -5.664], [1.261, 4.453, -5.649], [0.001, 3.551, -5.656], [-2.519, 2.672, -4.415], [-3.78, 5.336, -4.412], [-2.526, 6.231, -4.41], [-6.297, 1.776, -4.411], [-5.037, 2.666, -4.405], [-0.007, 6.23, -4.408], [-5.033, 6.231, -4.41], [-3.778, 1.778, -4.41], [1.258, 5.343, -4.402], [-1.262, 1.777, -4.412], [-0.002, 2.667, -4.403], [-1.268, 5.341, -4.407], [-2.518, 0.0, -3.147], [-1.259, 4.451, -3.147], [-2.518, 3.561, -3.147], [-3.777, 0.89, -3.147], [-7.553, 0.0, -3.147], [1.259, 4.451, -3.147], [0.0, 3.561, -3.147], [-1.259, 0.89, -3.147], [-5.036, 0.0, -3.147], [-3.777, 4.451, -3.147], [-5.036, 3.561, -3.147], [-6.294, 0.89, -3.147], [-1.259, 1.78, -1.888], [0.0, 6.231, -1.888], [-1.259, 5.341, -1.888], [-2.518, 2.67, -1.888], [-6.294, 1.78, -1.888], [-5.036, 6.231, -1.888], [1.259, 5.341, -1.888], [0.0, 2.67, -1.888], [-3.777, 1.78, -1.888], [-2.518, 6.231, -1.888], [-3.777, 5.341, -1.888], [-5.036, 2.67, -1.888], [0.0, 3.561, -0.629], [-1.259, 0.89, -0.629], [-2.518, 0.0, -0.629], [-1.259, 4.451, -0.629], [-5.036, 3.561, -0.629], [-6.294, 0.89, -0.629], [0.0, 0.0, -0.629], [1.259, 4.451, -0.629], [-2.518, 3.561, -0.629], [-3.777, 0.89, -0.629], [-5.036, 0.0, -0.629], [-3.777, 4.451, -0.629], [1.259, 5.341, 0.629], [0.0, 2.67, 0.629], [-1.259, 1.78, 0.629], [0.0, 6.231, 0.629], [-3.777, 5.341, 0.629], [-5.036, 2.67, 0.629], [-6.294, 1.78, 0.629], [-5.036, 6.231, 0.629], [-1.259, 5.341, 0.629], [-2.518, 2.67, 0.629], [-3.777, 1.78, 0.629], [-2.518, 6.231, 0.629], [-7.553, 0.0, 1.888], [1.259, 4.451, 1.888], [0.0, 3.561, 1.888], [-1.259, 0.89, 1.888], [-5.036, 0.0, 1.888], [-3.777, 4.451, 1.888], [-5.036, 3.561, 1.888], [-6.294, 0.89, 1.888], [-2.518, 0.0, 1.888], [-1.259, 4.451, 1.888], [-2.518, 3.561, 1.888], [-3.777, 0.89, 1.888], [-6.294, 1.78, 3.147], [-5.036, 6.231, 3.147], [1.259, 5.341, 3.147], [0.0, 2.67, 3.147], [-3.777, 1.78, 3.147], [-2.518, 6.231, 3.147], [-3.777, 5.341, 3.147], [-5.036, 2.67, 3.147], [-1.259, 1.78, 3.147], [0.0, 6.231, 3.147], [-1.259, 5.341, 3.147], [-2.518, 2.67, 3.147], [-3.778, 0.88, 4.4], [-2.52, -0.008, 4.409], [-7.554, 0.002, 4.403], [1.255, 4.444, 4.394], [-5.036, 3.565, 4.397], [-6.294, 0.891, 4.406], [-5.039, -0.006, 4.41], [-3.775, 4.445, 4.413], [-0.005, 3.56, 4.411], [-2.513, 3.562, 4.407], [-1.265, 0.888, 4.408], [-1.258, 4.454, 4.412], [1.252, 5.329, 5.644], [-5.04, 6.232, 5.648], [-3.782, 1.773, 5.654], [-0.002, 6.233, 5.665], [-5.036, 2.677, 5.656], [-6.295, 1.782, 5.661], [-1.26, 1.785, 5.662], [-3.776, 5.339, 5.664], [-0.004, 2.673, 5.662], [-2.52, 6.23, 5.677], [-1.259, 5.342, 5.676], [-2.522, 2.669, 5.666], [1.263, 4.422, 6.906], [0.003, 0.029, 6.901], [-2.529, 0.022, 6.917], [-6.284, 0.882, 6.927], [-3.788, 0.878, 6.924], [-5.021, 3.58, 6.927], [-1.27, 0.868, 6.912], [-0.005, 3.569, 6.924], [-5.033, 0.012, 6.948], [-3.762, 4.443, 6.935], [-1.259, 4.439, 6.944], [-2.508, 3.578, 6.933], [1.272, 5.421, 8.031], [-5.038, 6.169, 8.08], [-6.273, 1.838, 8.14], [-0.001, 2.574, 8.114], [0.021, 6.178, 8.122], [-3.777, 1.847, 8.132], [-5.027, 2.647, 8.164], [-1.258, 1.797, 8.136], [-3.782, 5.405, 8.136], [-2.506, 2.592, 8.14], [-1.241, 5.364, 8.205], [-2.512, 6.196, 8.198], [0.85, 4.046, 9.993], [-7.094, 0.378, 10.146], [-3.233, 0.421, 10.15], [-2.895, 4.188, 10.248], [-1.275, 2.511, 11.839], [-5.472, 5.362, 11.853], [-2.424, 6.648, 12.249], [-5.247, 2.209, 13.096], [-1.672, 0.63, 13.659], [-0.543, 4.56, 13.373], [-3.956, 5.704, 14.223], [-2.973, 3.052, 14.475], [0.405, 1.97, 15.226], [0.506, 5.686, 15.764], [-4.102, 0.502, 16.692], [-1.675, 3.681, 16.863], [-5.485, 3.654, 16.756]]}, "structure_relaxed_in_r2scan": {"lattice_angstrom": [[2.518, 7.121, 0.0], [-7.553, 0.0, 0.0], [-0.854, 2.0, 30.747]], "species": ["La", "Rh", "Rh", "Rh", "La", "La", "La", "La", "C", "C", "C", "C", "C", "C", "C", "C", "C", "C", "C", "C", "C", "C", "C", "C", "C", "C", "C", "C", "C", "C", "C", "C", "C", "C", "C", "C", "C", "C", "C", "C", "C", "C", "C", "C", "C", "C", "C", "C", "C", "C", "C", "C", "C", "C", "C", "C", "C", "C", "C", "C", "C", "C", "C", "C", "C", "C", "C", "C", "C", "C", "C", "C", "C", "C", "C", "C", "C", "C", "C", "C", "C", "C", "C", "C", "C", "C", "C", "C", "C", "C", "C", "C", "C", "C", "C", "C", "C", "C", "C", "C", "C", "C", "C", "C", "C", "C", "C", "C", "C", "C", "C", "C", "C", "C", "C", "C", "C", "C", "C", "C", "C", "C", "C", "C", "C", "C", "C", "C", "C", "C", "C", "C", "C", "C", "C", "C", "C", "C", "C", "C", "C", "C", "C", "C", "C", "C", "C", "C", "C", "C", "C", "C", "C", "C", "C", "C", "C", "C", "C", "C", "C", "C", "C", "C", "C", "C", "C", "C", "C", "C", "C", "C", "C", "C", "C", "C", "La", "La", "La", "La", "Rh", "Rh", "Rh", "La", "La", "La", "La", "Rh", "Rh", "Rh", "La", "La", "La"], "cartesian_positions_angstrom": [[-4.528, 5.174, -13.176], [-2.419, 3.508, -12.33], [-2.751, 0.363, -11.865], [0.963, 3.422, -12.073], [-2.516, 5.573, -10.126], [-4.307, 2.293, -10.102], [-0.5, 2.175, -10.13], [1.035, 5.775, -10.039], [-2.512, 3.591, -8.207], [-3.782, 4.402, -8.155], [-6.292, 0.865, -8.153], [-2.517, 0.055, -8.086], [-1.238, 4.41, -8.157], [0.003, 0.059, -8.152], [-3.77, 0.814, -8.072], [-5.03, 0.092, -8.115], [-1.262, 0.804, -8.089], [-5.033, 3.627, -8.084], [0.013, 3.612, -8.113], [1.269, 4.353, -8.047], [-3.77, 5.359, -6.952], [-2.513, 2.67, -6.954], [-6.293, 1.801, -6.935], [-2.514, 6.211, -6.939], [-1.26, 1.81, -6.934], [-3.769, 1.81, -6.928], [-5.026, 6.211, -6.945], [-0.001, 6.203, -6.92], [-1.256, 5.351, -6.939], [-5.033, 2.652, -6.918], [0.002, 2.654, -6.922], [1.263, 5.361, -6.919], [-3.773, 4.452, -5.672], [-2.516, 3.566, -5.678], [-6.291, 0.887, -5.67], [0.001, 7.125, -5.655], [-5.034, 0.004, -5.665], [-3.773, 0.888, -5.66], [-1.259, 0.889, -5.665], [0.003, 0.008, -5.675], [-1.261, 4.446, -5.667], [-5.031, 3.567, -5.654], [1.263, 4.443, -5.655], [-0.001, 3.562, -5.656], [-2.52, 2.673, -4.412], [-3.78, 5.343, -4.41], [-2.518, 6.226, -4.406], [-6.293, 1.781, -4.408], [-5.033, 2.668, -4.403], [0.003, 6.228, -4.402], [-5.037, 6.233, -4.412], [-3.775, 1.782, -4.404], [1.261, 5.34, -4.405], [-1.262, 1.784, -4.406], [-0.001, 2.667, -4.402], [-1.257, 5.342, -4.408], [-2.518, 0.0, -3.147], [-1.259, 4.451, -3.147], [-2.518, 3.561, -3.147], [-3.777, 0.89, -3.147], [-7.553, 0.0, -3.147], [1.259, 4.451, -3.147], [0.0, 3.561, -3.147], [-1.259, 0.89, -3.147], [-5.036, 0.0, -3.147], [-3.777, 4.451, -3.147], [-5.036, 3.561, -3.147], [-6.294, 0.89, -3.147], [-1.259, 1.78, -1.888], [0.0, 6.231, -1.888], [-1.259, 5.341, -1.888], [-2.518, 2.67, -1.888], [-6.294, 1.78, -1.888], [-5.036, 6.231, -1.888], [1.259, 5.341, -1.888], [0.0, 2.67, -1.888], [-3.777, 1.78, -1.888], [-2.518, 6.231, -1.888], [-3.777, 5.341, -1.888], [-5.036, 2.67, -1.888], [0.0, 3.561, -0.629], [-1.259, 0.89, -0.629], [-2.518, 0.0, -0.629], [-1.259, 4.451, -0.629], [-5.036, 3.561, -0.629], [-6.294, 0.89, -0.629], [0.0, 0.0, -0.629], [1.259, 4.451, -0.629], [-2.518, 3.561, -0.629], [-3.777, 0.89, -0.629], [-5.036, 0.0, -0.629], [-3.777, 4.451, -0.629], [1.259, 5.341, 0.629], [0.0, 2.67, 0.629], [-1.259, 1.78, 0.629], [0.0, 6.231, 0.629], [-3.777, 5.341, 0.629], [-5.036, 2.67, 0.629], [-6.294, 1.78, 0.629], [-5.036, 6.231, 0.629], [-1.259, 5.341, 0.629], [-2.518, 2.67, 0.629], [-3.777, 1.78, 0.629], [-2.518, 6.231, 0.629], [-7.553, 0.0, 1.888], [1.259, 4.451, 1.888], [0.0, 3.561, 1.888], [-1.259, 0.89, 1.888], [-5.036, 0.0, 1.888], [-3.777, 4.451, 1.888], [-5.036, 3.561, 1.888], [-6.294, 0.89, 1.888], [-2.518, 0.0, 1.888], [-1.259, 4.451, 1.888], [-2.518, 3.561, 1.888], [-3.777, 0.89, 1.888], [-6.294, 1.78, 3.147], [-5.036, 6.231, 3.147], [1.259, 5.341, 3.147], [0.0, 2.67, 3.147], [-3.777, 1.78, 3.147], [-2.518, 6.231, 3.147], [-3.777, 5.341, 3.147], [-5.036, 2.67, 3.147], [-1.259, 1.78, 3.147], [0.0, 6.231, 3.147], [-1.259, 5.341, 3.147], [-2.518, 2.67, 3.147], [-3.78, 0.885, 4.405], [-2.521, -0.001, 4.407], [-7.555, 0.002, 4.403], [1.258, 4.447, 4.402], [-5.035, 3.561, 4.407], [-6.296, 0.889, 4.409], [-5.039, -0.001, 4.41], [-3.777, 4.449, 4.405], [-0.001, 3.559, 4.408], [-2.518, 3.562, 4.407], [-1.263, 0.887, 4.404], [-1.259, 4.449, 4.413], [1.256, 5.348, 5.647], [-5.036, 6.231, 5.658], [-3.779, 1.788, 5.658], [-0.004, 6.226, 5.665], [-5.036, 2.671, 5.669], [-6.293, 1.786, 5.669], [-1.263, 1.783, 5.662], [-3.778, 5.346, 5.661], [-0.006, 2.664, 5.668], [-2.521, 6.229, 5.674], [-1.263, 5.346, 5.675], [-2.517, 2.669, 5.669], [1.253, 4.433, 6.911], [0.001, 0.023, 6.923], [-2.521, 0.019, 6.925], [-6.289, 0.867, 6.936], [-3.782, 0.868, 6.927], [-5.036, 3.589, 6.935], [-1.261, 0.864, 6.931], [-0.009, 3.582, 6.935], [-5.036, 0.01, 6.952], [-3.777, 4.438, 6.936], [-1.264, 4.442, 6.956], [-2.518, 3.588, 6.944], [1.258, 5.429, 8.037], [-5.04, 6.154, 8.08], [-6.291, 1.845, 8.123], [-0.003, 2.584, 8.101], [0.007, 6.18, 8.12], [-3.778, 1.869, 8.07], [-5.036, 2.627, 8.131], [-1.262, 1.826, 8.11], [-3.785, 5.398, 8.12], [-2.517, 2.588, 8.118], [-1.254, 5.38, 8.19], [-2.524, 6.197, 8.185], [1.003, 4.028, 10.006], [-7.251, 0.409, 10.156], [-3.416, 0.393, 10.096], [-2.801, 4.231, 10.243], [-1.002, 2.526, 11.795], [-5.339, 5.312, 11.971], [-2.613, 6.608, 12.146], [-5.372, 2.148, 13.198], [-1.667, 0.784, 13.812], [-0.606, 4.559, 13.469], [-4.016, 5.709, 14.426], [-3.198, 3.073, 14.736], [0.637, 1.619, 15.555], [0.48, 5.748, 15.758], [-4.106, 0.288, 16.997], [-1.623, 3.553, 16.966], [-5.464, 3.545, 17.015]]}}], "notes_on_the_results": {"notes": ["the relaxation of cell 1 stopped before it had settled, so those values aren't a fully relaxed interface's", "the search could add or remove atoms at the chemical potentials given, as if from a reservoir, and the interface energy includes what that gained; had the two crystals been their only source, with pure elements left over, the same cells would give 3.94 J/m², or less if those elements reacted in turn"]}, "run_times": ["structure search with the learned potential PET-MAD (193 atoms): 1,134 s on 16 vCPUs (AMD EPYC).", "r²SCAN relaxation in our DFT code (193 atoms): 478 s on 16 vCPUs (AMD EPYC).", "r²SCAN single point in our DFT code (193 atoms): 466 s on 16 vCPUs (AMD EPYC)."]}